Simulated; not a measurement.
{"material": "amorphous Ge₄₈Te₃₇S₁₅", "family": "selector and phase-change alloys", "design": {"base": "Ge", "second": "S", "second_percent": 15, "third": "Te", "third_percent": 37, "fourth": null, "fourth_percent": 0}, "nominal_atomic_percent": {"Ge": 48.0, "S": 15.0, "Te": 37.0}, "method": "A learned potential (a NEP) cooled 6 melts of about 100 atoms (starting temperature 1200 K) at 0.7 K/ps, under 0.3 GPa, and another, PET-MAD, annealed them. r²SCAN+rVV10 then relaxed each glass's atoms and volume at 0 K. The melts were cooled under a load, which was chosen to bring six trial glasses near their measured densities. So fast a quench leaves more disorder than a real glass has, and the composition may really crystallise or unmix. The cells were relaxed in r²SCAN+rVV10 at one k-point, without spin, first by VASP and then more tightly by our DFT code, which moved a cell's atoms by up to 0.94 Å. The density, the neighbours, the spectrum and HSE06's levels are our DFT code's, of the cells as it left them. The moduli, the formation energy and any dielectric constant are VASP's, of the cells as VASP had left them. A cell counts as relaxed if no force is over 0.15 eV/Å. A learned potential proposes how the ions follow a strain or a field, and directions in which it slides are pinned. That can leave one cell's modulus a fifth too high. The moduli are Voigt's averages, an upper bound. Neighbours are counted within 0.4 Å of the sum of their covalent radii but not across four-membered rings, and their means are over the atoms. The mean bond length averages each kind of bond's median. The formation energy is from the elements' crystals and molecules, whose runs had their own cutoff and k-meshes, with no correction. The electrons' responses are plain r²SCAN's. The spectrum is our DFT code's, of independent electrons on a 2×2×2 mesh, with the empty bands raised by HSE06's shift. Tauc's line is fitted where α is 100,000 to 400,000 per cm. The index is at 1550 nm, from that spectrum alone. The index leaves out the defects' absorption, below the Tauc gap or under 0.25 eV in r²SCAN. A nearly gapless cell's index can be a fifth from the others'. In plain r²SCAN the mean gap of the cells is 0.46 eV at Γ, but 0.26 eV on the spectrum's mesh, so a gap at Γ can overstate a cell's band gap.", "check_against_measurements": {"summary": "Against measurements on chalcogenide films and glasses, this method's mean error, and its root-mean-square error in a change, were: density 3% low and 4% (32 cases, and 1 with no value); Young's modulus 14% low and 20% (32 cases); index 7% high and 11% (18 cases); dielectric constant κ 4% high and 24% (8 cases, and 2 with no value); Tauc gap 22% low and 29% (27 cases). Over amorphous materials of all sorts, they were 1% high and 2% for 50 bond lengths, and 1% high and 13% for 53 coordination numbers. Between like materials the Tauc gap did no better than predicting no change. There were too few cases to judge dielectric constant κ. No formation energy or thermal conductivity was compared. The check didn't have our DFT code's relaxation, spectra and levels, so the errors with those are untested.", "properties": {"density": {"bar": "met", "least_change_taken_as_resolved": "10%"}, "Young's modulus": {"bar": "missed, with an error in a change of 20%, against a bar of 13% and 44% for predicting no change", "least_change_taken_as_resolved": "22%"}, "refractive index": {"bar": "missed, with an error in a change of 11%, against a bar of 3.5% and 22% for predicting no change", "least_change_taken_as_resolved": "13%"}, "mean bond length": {"bar": "missed, with an error in a change of 2.7% among films, against a bar of 2% and 22% for predicting no change", "least_change_taken_as_resolved": "4%"}, "mean coordination number": {"bar": "missed, with an error in a change of 13% (15% among films), against a bar of 10% and 69% for predicting no change", "least_change_taken_as_resolved": "17%"}}, "failed": {"Tauc gap, between like materials": "an error in a change of 29%, against a bar of 9% and 24% for predicting no change"}}, "density_g_per_cm3": {"mean": 5.099, "standard_error": 0.021, "cells": 6}, "youngs_modulus_gpa": null, "refractive_index": {"mean": 4.424, "standard_error": 0.084, "cells": 6}, "static_dielectric_constant": {"mean": 28.588, "standard_error": 6.007, "cells": 2}, "tauc_gap_ev": {"mean": 0.477, "standard_error": 0.057, "cells": 6}, "mean_coordination": {"mean": 2.947, "standard_error": 0.01, "cells": 6}, "mean_bond_length_angstrom": {"mean": 2.617, "standard_error": 0.015, "cells": 6}, "formation_energy_ev_per_atom": {"mean": -0.007, "standard_error": 0.001, "cells": 6}, "reuss_lower_bound_on_youngs_modulus_gpa": null, "neighbours": {"Ge": {"Ge": {"number": 0.736, "median_distance_angstrom": 2.541}, "S": {"number": 0.75, "median_distance_angstrom": 2.361}, "Te": {"number": 1.944, "median_distance_angstrom": 2.729}}, "S": {"Ge": {"number": 2.4, "median_distance_angstrom": 2.361}}, "Te": {"Ge": {"number": 2.523, "median_distance_angstrom": 2.729}}}, "spectrum": {"note": "Near and below the gap it includes the defect states that so fast a quench leaves. There one cell's transition can dominate, and so coarse a mesh can exaggerate it. Points that those lowest transitions dominate are left out.", "photon_energy_ev": [1.0, 1.5, 2.0, 2.5, 3.0, 3.5], "epsilon_2": [7.222, 9.648, 11.862, 13.941, 15.212, 15.351]}, "each_cells_hse06_gap_between_levels_at_gamma_ev": [0.457, 0.803, 0.463, 0.797, 0.857, 0.714], "hse06_shift_of_the_spectrum_ev": 0.287, "each_cells_refractive_index": [4.344, 4.74, 4.308, 4.224, 4.384, 4.588], "notes_on_the_results": {"why_null": "Values of youngs_modulus_gpa and reuss_lower_bound_on_youngs_modulus_gpa that aren't known to be sound are left out.", "remarks": ["Cell 1 gave no response to a field. As VASP had left it, its gap in r²SCAN is under 0.25 eV, which is too narrow for a finite field.", "Cell 3 gave no response to a field. As VASP had left it, its gap in r²SCAN is under 0.25 eV, which is too narrow for a finite field.", "HSE06's highest filled and lowest empty levels at Γ may be a defect's.", "HSE06's shift is how much further apart it puts the six levels on each side of the gap, on average, than r²SCAN does.", "Tauc's line is fitted to the cells' mean r²SCAN spectrum of independent electrons, raised by HSE06's shift, where α is 100,000 to 400,000 cm⁻¹.", "The cells that have a spectrum have a mean density of 5.099 g/cm³.", "These cells' mean spectrum absorbs at the index's wavelength (α is about 50,000 cm⁻¹), so that figure is the real part."]}, "run_times": ["melt and quench on a learned NEP in LAMMPS, and an anneal on PET-MAD-S 1.6, 6 runs (100 atoms): 836 to 898 s each on 4 vCPUs (Intel Xeon).", "r²SCAN+rVV10 relaxation in our DFT code, 6 runs (100 atoms): 52 to 163 s each on 8 vCPUs (AMD EPYC, Intel Xeon).", "r²SCAN optical spectrum and HSE06 levels in our DFT code, 6 runs (100 atoms): 94 to 270 s each on 16 vCPUs (AMD EPYC, Intel Xeon)."]}